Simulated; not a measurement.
{"formula": "RaLaBr4", "space_group": "C2/c", "property": "electric field gradients and quadrupole couplings", "method": {"name": "r²SCAN+rVV10", "program": "dft", "known_error": "These runs use's own PAW data, which differ from the ground state's."}, "notes": ["The gradients are for atoms at rest. Vzz is the tensor's principal value of largest size. A coupling is the size of eQVzz/h, for the isotope's tabulated quadrupole moment Q (Stone, IAEA, INDC(NDS)-0833, 2021). A site's number counts its element's sites in the structure's order.", "We haven't compared a gradient at Ra with measurement, so the known error doesn't cover it.", "The values leave out spin–orbit coupling.", "The remaining notes are on the crystal's structure and ground state.", "Nearly all the compounds of Ra from which the hull is built are copies of like elements' compounds, so a missing competing phase is likelier than usual."], "caution": "Some of these results are doubtful; see the notes after them.", "structure": {"cell": {"a": 9.796, "b": 14.202, "c": 7.031, "beta": 121.38}, "sites": [["Ra", "4e", 0, 0.1365, 0.25], ["La", "4e", 0, 0.5006, 0.25], ["Br", "8f", 0.1127, 0.3277, 0.5823], ["Br", "8f", 0.2069, 0.0639, 0.7863]], "relaxed_in": "r²SCAN+rVV10", "starting_structure": "a guess, made by putting other elements into another crystal's structure, with its cell estimated from like compounds, by learned potentials and a fit to DFT's volumes"}, "values": {"sites": {"Ra": {"Vzz_1e21_V_per_m2": 14.1, "asymmetry": 0.41}, "La": {"Vzz_1e21_V_per_m2": -8.45, "asymmetry": 0.07, "isotope": "139La", "quadrupole_coupling_size_MHz": 42.1, "highest_NQR_line_MHz": 9.02}, "Br1": {"Vzz_1e21_V_per_m2": 4.56, "asymmetry": 0.42, "Vzz_axis": "at 15° to its shortest bond (to La)", "isotope": "79Br", "quadrupole_coupling_size_MHz": 34.0, "highest_NQR_line_MHz": 17.5}, "Br2": {"Vzz_1e21_V_per_m2": -6.28, "asymmetry": 0.66, "Vzz_axis": "at 73° to its shortest bond (to La)", "isotope": "79Br", "quadrupole_coupling_size_MHz": 46.8, "highest_NQR_line_MHz": 25.1}}}, "ground_state": {"method": "r²SCAN+rVV10", "program": "dft", "energy_above_hull_meV_per_atom": 1, "magnetic_order": "none"}, "notes_on_the_results": {"notes": ["By Löwdin's projections in the DFT code, Br1's p orbital along the axis of Vzz holds 1.75 electrons, and the two across it 1.82 each on average; Br2's p orbital along the axis of Vzz holds 1.85 electrons, and the two across it 1.77 each on average. These counts move charge from anions to cations, so they compare only between sites with like neighbours, and to about 0.03 electron. In our tests an imbalance of under 0.2 electron followed the gradient poorly.", "At Ra and La, a coarser mesh of k-points may change the gradient by up to a quarter, or by 0.04 × 10²¹ V/m² where it is small.", "The remaining notes are on the crystal's structure and ground state.", "The ground state's bands, in r²SCAN+rVV10, touch or overlap only slightly, and that functional can close a real gap."]}, "run_times": {"this_property": ["r²SCAN+rVV10 single point with electric field gradients (12 atoms, 480 k-points): 2.1 min on 4 vCPUs (Intel Xeon).", "r²SCAN+rVV10 single point with electric field gradients on a coarser k-mesh as a check (12 atoms, 224 k-points): 56 s on 4 vCPUs (Intel Xeon).", "r²SCAN+rVV10 single point (12 atoms, 224 k-points): 43 s on 16 vCPUs (Intel Xeon).", "Together these used 24 vCPU-minutes."]}}